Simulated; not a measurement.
{"material": "amorphous Hf₀.₉Mg₀.₁O₁.₉ on 4H-SiC", "family": "amorphous insulators on GaN and silicon carbide", "design": {"channel": "4H-SiC", "host": "Hf", "guest": "Mg", "share": 0.1, "nitrogen": 0}, "what": "one periodic stack of amorphous Hf₀.₉Mg₀.₁O₁.₉ and 4H-SiC(0001), with two interfaces", "formula": "Hf29Mg3C120H24O73Si120", "method": "Quenched from the melt with the learned potential PET-MAD, and partly relaxed in r²SCAN with the channel's inner planes held. The barriers use this stack's line-up, HSE06 edges for the channel, and dielectric-dependent PBE0 edges for the vibrating glass. The channel is two mirrored halves, whose backs are capped with hydrogen and face each other across a gap.", "check_against_measurements": {"summary": "Barriers for holes were compared with 18 photoemission values from three groups, mostly of simple oxides on GaN. A change of insulator within one group's values was 0.63 eV off, against 1.03 eV for predicting no change, but among the metal oxides alone it was hardly better than predicting no change. Barriers for electrons failed the same check (1.6 eV off, no better than no change), and oxynitrides, the interface's own dipole and the other properties are unchecked.", "properties": {"barrier for holes": {"bar": "missed, with an error in a change of 0.63 eV, where 0.5 was allowed and predicting no change gives 1.03", "least_change_taken_as_resolved": "0.65 eV"}}, "failed": {"barrier for electrons": "an error in a change of 1.63 eV, against a bar of 0.50 and 1.60 for predicting no change"}}, "known_limit": "Against 12 measured cases on GaN and SiC, ten of this method's conduction edges were within about 0.8 eV, as often high as low. MgO's was about 3 eV too low, and that of an oxide of Al and Ti 1.5 eV too high. So a change in the barrier for electrons between insulators was no better than predicting none.", "caveats": ["By our own rule, a cell is partly crystallised if its cations' strongest Bragg peak is over half a perfect crystal's. Glassy ones have 0.15 to 0.4 of it, and some lie between.", "The hybrid's gaps of these glasses can miss those of real films by about 2 eV either way. Silica's is 9.9 eV against a measured 8.9 (Afanas'ev and Stesmans, 2000), and MgO's barriers on GaN are 2.3 eV for holes and 0.1 for electrons, against a measured 1.2 and 2.8 (Supardan and colleagues, 2019)."], "against_photoemission": "This very pair wasn't compared. In the check's HfO₂ on 4H-SiC, the insulator's conduction edge over the channel's valence edge is 0.23 eV above one group's measured value, and the barrier for holes is 0.57 eV above one group's measured value. This design may miss by another amount.", "quench_ps": 13.8, "partly_crystallised": false, "strongest_bragg_peak_of_the_cations": 0.275, "barriers_ev": {"electrons": 1.114, "holes": 1.74}, "r2scan_gap_at_one_k_point_ev": 2.872, "largest_force_left_ev_angstrom": 0.091, "structure_from_learned_potential": {"lattice_angstrom": [[9.228, 5.328, 0.0], [-9.228, 5.328, 0.0], [0.0, 0.0, 43.632]], "sites_fractional": [["Si", 0.9982, 0.5026, 0.6284], ["Si", 0.1658, 0.8418, 0.63], ["Si", 0.0034, 0.007, 0.6264], ["Si", 0.1695, 0.3376, 0.6282], ["Si", 0.3314, 0.6675, 0.6295], ["Si", 0.3397, 0.1728, 0.6265], ["Si", 0.5025, 0.5051, 0.629], ["Si", 0.6744, 0.8437, 0.6279], ["Si", 0.4988, 0.0004, 0.6287], ["Si", 0.6688, 0.3383, 0.6277], ["Si", 0.8326, 0.6721, 0.63], ["Si", 0.8337, 0.1724, 0.6257], ["C", 0.1658, 0.6723, 0.6152], ["C", 0.3338, 0.0025, 0.614], ["C", 0.1712, 0.1716, 0.6133], ["C", 0.336, 0.5037, 0.6141], ["C", 0.5013, 0.8348, 0.6148], ["C", 0.5038, 0.34, 0.6136], ["C", 0.668, 0.672, 0.6146], ["C", 0.8376, 0.0074, 0.6125], ["C", 0.6646, 0.1693, 0.6135], ["C", 0.8341, 0.5057, 0.6143], ["C", 0.9987, 0.8368, 0.6142], ["C", 0.0022, 0.3388, 0.6134], ["Si", 0.1664, 0.6678, 0.5712], ["Si", 0.3331, 0.9998, 0.5705], ["Si", 0.1675, 0.1676, 0.5701], ["Si", 0.334, 0.5008, 0.5707], ["Si", 0.4999, 0.8331, 0.5709], ["Si", 0.5007, 0.3348, 0.5702], ["Si", 0.6667, 0.6674, 0.5708], ["Si", 0.8339, 0.0009, 0.5697], ["Si", 0.6658, 0.1669, 0.5702], ["Si", 0.8336, 0.5013, 0.5707], ["Si", 0.9995, 0.8333, 0.5707], ["Si", 0.0007, 0.3347, 0.5702], ["C", 0.1667, 0.5, 0.5561], ["C", 0.3333, 0.8333, 0.5561], ["C", 0.1667, 1.0, 0.5561], ["C", 0.3333, 0.3333, 0.5561], ["C", 0.5, 0.6667, 0.5561], ["C", 0.5, 0.1667, 0.5561], ["C", 0.6667, 0.5, 0.5561], ["C", 0.8333, 0.8333, 0.5561], ["C", 0.6667, 1.0, 0.5561], ["C", 0.8333, 0.3333, 0.5561], ["C", 0.0, 0.6667, 0.5561], ["C", 0.0, 0.1667, 0.5561], ["Si", 0.1667, 0.5, 0.5127], ["Si", 0.3333, 0.8333, 0.5127], ["Si", 0.1667, 1.0, 0.5127], ["Si", 0.3333, 0.3333, 0.5127], ["Si", 0.5, 0.6667, 0.5127], ["Si", 0.5, 0.1667, 0.5127], ["Si", 0.6667, 0.5, 0.5127], ["Si", 0.8333, 0.8333, 0.5127], ["Si", 0.6667, 1.0, 0.5127], ["Si", 0.8333, 0.3333, 0.5127], ["Si", 0.0, 0.6667, 0.5127], ["Si", 0.0, 0.1667, 0.5127], ["C", 0.1667, 0.6667, 0.4982], ["C", 0.3333, 0.0, 0.4982], ["C", 0.1667, 0.1667, 0.4982], ["C", 0.3333, 0.5, 0.4982], ["C", 0.5, 0.8333, 0.4982], ["C", 0.5, 0.3333, 0.4982], ["C", 0.6667, 0.6667, 0.4982], ["C", 0.8333, 0.0, 0.4982], ["C", 0.6667, 0.1667, 0.4982], ["C", 0.8333, 0.5, 0.4982], ["C", 0.0, 0.8333, 0.4982], ["C", 0.0, 0.3333, 0.4982], ["Si", 0.1667, 0.6667, 0.4549], ["Si", 0.3333, 0.0, 0.4549], ["Si", 0.1667, 0.1667, 0.4549], ["Si", 0.3333, 0.5, 0.4549], ["Si", 0.5, 0.8333, 0.4549], ["Si", 0.5, 0.3333, 0.4549], ["Si", 0.6667, 0.6667, 0.4549], ["Si", 0.8333, 0.0, 0.4549], ["Si", 0.6667, 0.1667, 0.4549], ["Si", 0.8333, 0.5, 0.4549], ["Si", 0.0, 0.8333, 0.4549], ["Si", 0.0, 0.3333, 0.4549], ["C", 1.0, 0.5, 0.4407], ["C", 0.1667, 0.8333, 0.4407], ["C", 0.0, 0.0, 0.4407], ["C", 0.1667, 0.3333, 0.4407], ["C", 0.3333, 0.6667, 0.4407], ["C", 0.3333, 0.1667, 0.4407], ["C", 0.5, 0.5, 0.4407], ["C", 0.6667, 0.8333, 0.4407], ["C", 0.5, 1.0, 0.4407], ["C", 0.6667, 0.3333, 0.4407], ["C", 0.8333, 0.6667, 0.4407], ["C", 0.8333, 0.1667, 0.4407], ["Si", 1.0, 0.5, 0.3972], ["Si", 0.1667, 0.8333, 0.3972], ["Si", 0.0, 0.0, 0.3972], ["Si", 0.1667, 0.3333, 0.3972], ["Si", 0.3333, 0.6667, 0.3972], ["Si", 0.3333, 0.1667, 0.3972], ["Si", 0.5, 0.5, 0.3972], ["Si", 0.6667, 0.8333, 0.3972], ["Si", 0.5, 1.0, 0.3972], ["Si", 0.6667, 0.3333, 0.3972], ["Si", 0.8333, 0.6667, 0.3972], ["Si", 0.8333, 0.1667, 0.3972], ["C", 0.1667, 0.6667, 0.3828], ["C", 0.3333, 0.0, 0.3828], ["C", 0.1667, 0.1667, 0.3828], ["C", 0.3333, 0.5, 0.3828], ["C", 0.5, 0.8333, 0.3828], ["C", 0.5, 0.3333, 0.3828], ["C", 0.6667, 0.6667, 0.3828], ["C", 0.8333, 0.0, 0.3828], ["C", 0.6667, 0.1667, 0.3828], ["C", 0.8333, 0.5, 0.3828], ["C", 0.0, 0.8333, 0.3828], ["C", 0.0, 0.3333, 0.3828], ["H", 0.1667, 0.6667, 0.3583], ["H", 0.3333, 0.0, 0.3583], ["H", 0.1667, 0.1667, 0.3583], ["H", 0.3333, 0.5, 0.3583], ["H", 0.5, 0.8333, 0.3583], ["H", 0.5, 0.3333, 0.3583], ["H", 0.6667, 0.6667, 0.3583], ["H", 0.8333, 0.0, 0.3583], ["H", 0.6667, 0.1667, 0.3583], ["H", 0.8333, 0.5, 0.3583], ["H", 0.0, 0.8333, 0.3583], ["H", 0.0, 0.3333, 0.3583], ["Si", 0.9958, 0.4985, 0.9999], ["Si", 0.1638, 0.8383, 0.0007], ["Si", 0.9961, 0.0021, 0.0007], ["Si", 0.1665, 0.3362, 0.999], ["Si", 0.3281, 0.666, 0.9996], ["Si", 0.3315, 0.1721, 0.9987], ["Si", 0.4967, 0.5001, 0.0005], ["Si", 0.666, 0.8303, 0.0002], ["Si", 0.4985, 0.9995, 0.0006], ["Si", 0.6626, 0.3335, 0.0004], ["Si", 0.8301, 0.6668, 0.0004], ["Si", 0.8299, 0.1679, 0.0007], ["C", 0.1627, 0.6684, 0.0137], ["C", 0.3331, 0.0042, 0.0137], ["C", 0.165, 0.1691, 0.014], ["C", 0.3306, 0.5019, 0.0143], ["C", 0.4978, 0.8314, 0.0138], ["C", 0.4969, 0.3337, 0.0144], ["C", 0.6639, 0.6657, 0.0149], ["C", 0.8293, 0.0002, 0.0145], ["C", 0.6634, 0.1667, 0.0148], ["C", 0.8312, 0.5001, 0.0143], ["C", 0.9971, 0.835, 0.0146], ["C", 0.9988, 0.3335, 0.0141], ["Si", 0.1658, 0.6668, 0.0575], ["Si", 0.3335, 0.0014, 0.0575], ["Si", 0.1667, 0.1675, 0.0574], ["Si", 0.3327, 0.5004, 0.0576], ["Si", 0.4996, 0.8326, 0.0576], ["Si", 0.4992, 0.333, 0.0577], ["Si", 0.6661, 0.6665, 0.0579], ["Si", 0.8326, 0.0, 0.0578], ["Si", 0.666, 0.1666, 0.0579], ["Si", 0.8331, 0.5, 0.0577], ["Si", 0.9996, 0.8335, 0.0578], ["Si", 0.0001, 0.3333, 0.0576], ["C", 0.1667, 0.5, 0.072], ["C", 0.3333, 0.8333, 0.072], ["C", 0.1667, 1.0, 0.072], ["C", 0.3333, 0.3333, 0.072], ["C", 0.5, 0.6667, 0.072], ["C", 0.5, 0.1667, 0.072], ["C", 0.6667, 0.5, 0.072], ["C", 0.8333, 0.8333, 0.072], ["C", 0.6667, 1.0, 0.072], ["C", 0.8333, 0.3333, 0.072], ["C", 0.0, 0.6667, 0.072], ["C", 0.0, 0.1667, 0.072], ["Si", 0.1667, 0.5, 0.1154], ["Si", 0.3333, 0.8333, 0.1154], ["Si", 0.1667, 1.0, 0.1154], ["Si", 0.3333, 0.3333, 0.1154], ["Si", 0.5, 0.6667, 0.1154], ["Si", 0.5, 0.1667, 0.1154], ["Si", 0.6667, 0.5, 0.1154], ["Si", 0.8333, 0.8333, 0.1154], ["Si", 0.6667, 1.0, 0.1154], ["Si", 0.8333, 0.3333, 0.1154], ["Si", 0.0, 0.6667, 0.1154], ["Si", 0.0, 0.1667, 0.1154], ["C", 0.1667, 0.6667, 0.1299], ["C", 0.3333, 0.0, 0.1299], ["C", 0.1667, 0.1667, 0.1299], ["C", 0.3333, 0.5, 0.1299], ["C", 0.5, 0.8333, 0.1299], ["C", 0.5, 0.3333, 0.1299], ["C", 0.6667, 0.6667, 0.1299], ["C", 0.8333, 0.0, 0.1299], ["C", 0.6667, 0.1667, 0.1299], ["C", 0.8333, 0.5, 0.1299], ["C", 0.0, 0.8333, 0.1299], ["C", 0.0, 0.3333, 0.1299], ["Si", 0.1667, 0.6667, 0.1731], ["Si", 0.3333, 0.0, 0.1731], ["Si", 0.1667, 0.1667, 0.1731], ["Si", 0.3333, 0.5, 0.1731], ["Si", 0.5, 0.8333, 0.1731], ["Si", 0.5, 0.3333, 0.1731], ["Si", 0.6667, 0.6667, 0.1731], ["Si", 0.8333, 0.0, 0.1731], ["Si", 0.6667, 0.1667, 0.1731], ["Si", 0.8333, 0.5, 0.1731], ["Si", 0.0, 0.8333, 0.1731], ["Si", 0.0, 0.3333, 0.1731], ["C", 1.0, 0.5, 0.1874], ["C", 0.1667, 0.8333, 0.1874], ["C", 0.0, 0.0, 0.1874], ["C", 0.1667, 0.3333, 0.1874], ["C", 0.3333, 0.6667, 0.1874], ["C", 0.3333, 0.1667, 0.1874], ["C", 0.5, 0.5, 0.1874], ["C", 0.6667, 0.8333, 0.1874], ["C", 0.5, 1.0, 0.1874], ["C", 0.6667, 0.3333, 0.1874], ["C", 0.8333, 0.6667, 0.1874], ["C", 0.8333, 0.1667, 0.1874], ["Si", 1.0, 0.5, 0.2308], ["Si", 0.1667, 0.8333, 0.2308], ["Si", 0.0, 0.0, 0.2308], ["Si", 0.1667, 0.3333, 0.2308], ["Si", 0.3333, 0.6667, 0.2308], ["Si", 0.3333, 0.1667, 0.2308], ["Si", 0.5, 0.5, 0.2308], ["Si", 0.6667, 0.8333, 0.2308], ["Si", 0.5, 1.0, 0.2308], ["Si", 0.6667, 0.3333, 0.2308], ["Si", 0.8333, 0.6667, 0.2308], ["Si", 0.8333, 0.1667, 0.2308], ["C", 0.1667, 0.6667, 0.2453], ["C", 0.3333, 0.0, 0.2453], ["C", 0.1667, 0.1667, 0.2453], ["C", 0.3333, 0.5, 0.2453], ["C", 0.5, 0.8333, 0.2453], ["C", 0.5, 0.3333, 0.2453], ["C", 0.6667, 0.6667, 0.2453], ["C", 0.8333, 0.0, 0.2453], ["C", 0.6667, 0.1667, 0.2453], ["C", 0.8333, 0.5, 0.2453], ["C", 0.0, 0.8333, 0.2453], ["C", 0.0, 0.3333, 0.2453], ["H", 0.1667, 0.6667, 0.2698], ["H", 0.3333, 0.0, 0.2698], ["H", 0.1667, 0.1667, 0.2698], ["H", 0.3333, 0.5, 0.2698], ["H", 0.5, 0.8333, 0.2698], ["H", 0.5, 0.3333, 0.2698], ["H", 0.6667, 0.6667, 0.2698], ["H", 0.8333, 0.0, 0.2698], ["H", 0.6667, 0.1667, 0.2698], ["H", 0.8333, 0.5, 0.2698], ["H", 0.0, 0.8333, 0.2698], ["H", 0.0, 0.3333, 0.2698], ["O", 0.5707, 0.1917, 0.7138], ["O", 0.6003, 0.5601, 0.9092], ["O", 0.2987, 0.9871, 0.911], ["Hf", 0.1611, 0.4899, 0.6943], ["O", 0.0697, 0.6204, 0.8443], ["O", 0.1656, 0.8934, 0.8589], ["Hf", 0.6631, 0.9143, 0.8008], ["O", 0.4882, 0.2852, 0.8964], ["O", 0.3232, 0.2319, 0.7201], ["Hf", 0.316, 0.8326, 0.9329], ["O", 0.2383, 0.1897, 0.8396], ["Hf", 0.5229, 0.9669, 0.7093], ["O", 0.5402, 0.7777, 0.7128], ["O", 0.9908, 0.4818, 0.9619], ["Hf", 0.3239, 0.1069, 0.8718], ["O", 0.8424, 0.4121, 0.7939], ["O", 0.1284, 0.9074, 0.7262], ["O", 0.1692, 0.3402, 0.6652], ["O", 0.3748, 0.8621, 0.7408], ["Hf", 0.4874, 0.5633, 0.8095], ["O", 0.064, 0.3374, 0.7786], ["O", 0.7082, 0.8662, 0.665], ["O", 0.8161, 0.1665, 0.963], ["O", 0.208, 0.174, 0.9023], ["O", 0.4999, 0.7305, 0.7833], ["O", 0.8321, 0.5096, 0.9051], ["Hf", 0.6566, 0.4666, 0.8711], ["O", 0.9799, 0.3511, 0.9081], ["Hf", 0.2286, 0.3611, 0.8576], ["O", 0.8308, 0.8602, 0.7182], ["O", 0.4879, 0.8611, 0.9096], ["O", 0.4162, 0.8506, 0.8465], ["O", 0.9827, 0.3009, 0.7107], ["O", 0.5171, 0.5064, 0.6674], ["O", 0.2823, 0.4887, 0.7293], ["O", 0.2506, 0.9399, 0.7911], ["Hf", 0.7547, 0.506, 0.7649], ["O", 0.1777, 0.3517, 0.9613], ["Hf", 0.1816, 0.0538, 0.6938], ["Hf", 0.9692, 0.9214, 0.7557], ["O", 0.9947, 0.0042, 0.9634], ["O", 0.671, 0.3411, 0.6656], ["O", 0.9861, 0.4945, 0.6668], ["O", 0.3084, 0.6648, 0.9616], ["O", 0.2922, 0.4528, 0.9019], ["O", 0.1228, 0.6356, 0.7191], ["O", 0.706, 0.1615, 0.9076], ["Mg", 0.8426, 0.2422, 0.8705], ["O", 0.8266, 0.1714, 0.6631], ["O", 0.9416, 0.7163, 0.7639], ["Hf", 0.2394, 0.8091, 0.8263], ["O", 0.177, 0.6576, 0.7893], ["O", 0.6651, 0.5853, 0.7915], ["O", 0.7144, 0.0576, 0.8435], ["Hf", 0.5929, 0.8808, 0.868], ["O", 0.3113, 0.6484, 0.6664], ["Hf", 0.8808, 0.0622, 0.6955], ["Hf", 0.7928, 0.2985, 0.6996], ["O", 0.4464, 0.1316, 0.834], ["O", 0.1436, 0.1022, 0.7752], ["O", 0.6767, 0.8307, 0.9619], ["Mg", 0.4005, 0.685, 0.7451], ["O", 0.8285, 0.6754, 0.6681], ["O", 0.6141, 0.5205, 0.7247], ["O", 0.7318, 0.0827, 0.719], ["Hf", 0.1398, 0.0119, 0.9337], ["O", 0.8392, 0.9443, 0.7831], ["O", 0.6643, 0.3314, 0.9632], ["O", 0.4779, 0.4511, 0.8486], ["O", 0.7448, 0.9037, 0.9043], ["O", 0.1744, 0.8607, 0.9629], ["Hf", 0.1677, 0.7747, 0.7536], ["O", 0.0145, 0.0253, 0.6647], ["O", 0.8226, 0.6705, 0.9635], ["O", 0.1577, 0.6652, 0.9103], ["Hf", 0.4034, 0.3696, 0.9265], ["O", 0.1538, 0.8596, 0.6675], ["Hf", 0.1533, 0.4834, 0.9303], ["Hf", 0.811, 0.3513, 0.9323], ["O", 0.0506, 0.1058, 0.7229], ["O", 0.3493, 0.3691, 0.7842], ["Hf", 0.7632, 0.7391, 0.9273], ["Hf", 0.9994, 0.6932, 0.8801], ["Mg", 0.9891, 0.6639, 0.6911], ["O", 0.4883, 0.4918, 0.9635], ["O", 0.3208, 0.1818, 0.9604], ["Hf", 0.5114, 0.3359, 0.6984], ["O", 0.4906, 0.9879, 0.6658], ["O", 0.0263, 0.3172, 0.8469], ["O", 0.8195, 0.6624, 0.8616], ["O", 0.6298, 0.0662, 0.7858], ["Hf", 0.1839, 0.2944, 0.7522], ["Hf", 0.6722, 0.9978, 0.9352], ["Hf", 0.3327, 0.1714, 0.7982], ["O", 0.7297, 0.3372, 0.8528], ["Hf", 0.0529, 0.4578, 0.8107], ["O", 0.8273, 0.4678, 0.7233], ["Hf", 0.6588, 0.6953, 0.6966], ["Hf", 0.6534, 0.2257, 0.812], ["O", 0.4987, 0.982, 0.9626], ["O", 0.275, 0.5138, 0.8275], ["O", 0.5518, 0.2896, 0.7832], ["O", 0.9767, 0.8326, 0.9121], ["O", 0.6125, 0.7597, 0.8373], ["O", 0.3528, 0.1801, 0.6646]]}, "structure_after_r2scan": {"lattice_angstrom": [[9.228, 5.328, 0.0], [-9.228, 5.328, 0.0], [0.0, 0.0, 43.632]], "sites_fractional": [["Si", 0.9986, 0.4989, 0.6282], ["Si", 0.1668, 0.8386, 0.6294], ["Si", 0.0039, 0.0037, 0.6264], ["Si", 0.1692, 0.334, 0.6279], ["Si", 0.331, 0.6637, 0.6297], ["Si", 0.3394, 0.1697, 0.6265], ["Si", 0.5027, 0.5015, 0.6289], ["Si", 0.6743, 0.8396, 0.628], ["Si", 0.4991, 0.9965, 0.6284], ["Si", 0.6689, 0.3345, 0.6277], ["Si", 0.8332, 0.6685, 0.6296], ["Si", 0.8339, 0.1685, 0.6257], ["C", 0.1662, 0.6694, 0.6151], ["C", 0.3347, 0.0004, 0.6138], ["C", 0.1711, 0.1686, 0.6132], ["C", 0.336, 0.5008, 0.6141], ["C", 0.5012, 0.8313, 0.6148], ["C", 0.5038, 0.3366, 0.6136], ["C", 0.6682, 0.6688, 0.6145], ["C", 0.8377, 0.0039, 0.6126], ["C", 0.6651, 0.1661, 0.6135], ["C", 0.8342, 0.5022, 0.6142], ["C", 0.9993, 0.8341, 0.614], ["C", 0.0021, 0.3353, 0.6132], ["Si", 0.1665, 0.6673, 0.5712], ["Si", 0.3332, 0.9994, 0.5705], ["Si", 0.1675, 0.1671, 0.5701], ["Si", 0.3342, 0.5003, 0.5708], ["Si", 0.4999, 0.8323, 0.571], ["Si", 0.5007, 0.3341, 0.5703], ["Si", 0.6667, 0.6668, 0.5708], ["Si", 0.834, 0.0004, 0.5698], ["Si", 0.6658, 0.1664, 0.5703], ["Si", 0.8336, 0.5007, 0.5707], ["Si", 0.9995, 0.8329, 0.5706], ["Si", 0.0006, 0.3341, 0.5702], ["C", 0.1667, 0.5, 0.5561], ["C", 0.3333, 0.8333, 0.5561], ["C", 0.1667, 1.0, 0.5561], ["C", 0.3333, 0.3333, 0.5561], ["C", 0.5, 0.6667, 0.5561], ["C", 0.5, 0.1667, 0.5561], ["C", 0.6667, 0.5, 0.5561], ["C", 0.8333, 0.8333, 0.5561], ["C", 0.6667, 1.0, 0.5561], ["C", 0.8333, 0.3333, 0.5561], ["C", 0.0, 0.6667, 0.5561], ["C", 0.0, 0.1667, 0.5561], ["Si", 0.1667, 0.5, 0.5127], ["Si", 0.3333, 0.8333, 0.5127], ["Si", 0.1667, 1.0, 0.5127], ["Si", 0.3333, 0.3333, 0.5127], ["Si", 0.5, 0.6667, 0.5127], ["Si", 0.5, 0.1667, 0.5127], ["Si", 0.6667, 0.5, 0.5127], ["Si", 0.8333, 0.8333, 0.5127], ["Si", 0.6667, 1.0, 0.5127], ["Si", 0.8333, 0.3333, 0.5127], ["Si", 0.0, 0.6667, 0.5127], ["Si", 0.0, 0.1667, 0.5127], ["C", 0.1667, 0.6667, 0.4982], ["C", 0.3333, 0.0, 0.4982], ["C", 0.1667, 0.1667, 0.4982], ["C", 0.3333, 0.5, 0.4982], ["C", 0.5, 0.8333, 0.4982], ["C", 0.5, 0.3333, 0.4982], ["C", 0.6667, 0.6667, 0.4982], ["C", 0.8333, 0.0, 0.4982], ["C", 0.6667, 0.1667, 0.4982], ["C", 0.8333, 0.5, 0.4982], ["C", 0.0, 0.8333, 0.4982], ["C", 0.0, 0.3333, 0.4982], ["Si", 0.1667, 0.6667, 0.4549], ["Si", 0.3333, 0.0, 0.4549], ["Si", 0.1667, 0.1667, 0.4549], ["Si", 0.3333, 0.5, 0.4549], ["Si", 0.5, 0.8333, 0.4549], ["Si", 0.5, 0.3333, 0.4549], ["Si", 0.6667, 0.6667, 0.4549], ["Si", 0.8333, 0.0, 0.4549], ["Si", 0.6667, 0.1667, 0.4549], ["Si", 0.8333, 0.5, 0.4549], ["Si", 0.0, 0.8333, 0.4549], ["Si", 0.0, 0.3333, 0.4549], ["C", 1.0, 0.5, 0.4407], ["C", 0.1667, 0.8333, 0.4407], ["C", 0.0, 0.0, 0.4407], ["C", 0.1667, 0.3333, 0.4407], ["C", 0.3333, 0.6667, 0.4407], ["C", 0.3333, 0.1667, 0.4407], ["C", 0.5, 0.5, 0.4407], ["C", 0.6667, 0.8333, 0.4407], ["C", 0.5, 1.0, 0.4407], ["C", 0.6667, 0.3333, 0.4407], ["C", 0.8333, 0.6667, 0.4407], ["C", 0.8333, 0.1667, 0.4407], ["Si", 1.0, 0.5, 0.3972], ["Si", 0.1667, 0.8333, 0.3972], ["Si", 0.0, 0.0, 0.3972], ["Si", 0.1667, 0.3333, 0.3972], ["Si", 0.3333, 0.6667, 0.3972], ["Si", 0.3333, 0.1667, 0.3972], ["Si", 0.5, 0.5, 0.3972], ["Si", 0.6667, 0.8333, 0.3972], ["Si", 0.5, 1.0, 0.3972], ["Si", 0.6667, 0.3333, 0.3972], ["Si", 0.8333, 0.6667, 0.3972], ["Si", 0.8333, 0.1667, 0.3972], ["C", 0.1667, 0.6667, 0.3828], ["C", 0.3333, 0.0, 0.3828], ["C", 0.1667, 0.1667, 0.3828], ["C", 0.3333, 0.5, 0.3828], ["C", 0.5, 0.8333, 0.3828], ["C", 0.5, 0.3333, 0.3828], ["C", 0.6667, 0.6667, 0.3828], ["C", 0.8333, 0.0, 0.3828], ["C", 0.6667, 0.1667, 0.3828], ["C", 0.8333, 0.5, 0.3828], ["C", 0.0, 0.8333, 0.3828], ["C", 0.0, 0.3333, 0.3828], ["H", 0.1667, 0.6667, 0.3583], ["H", 0.3333, 0.0, 0.3583], ["H", 0.1667, 0.1667, 0.3583], ["H", 0.3333, 0.5, 0.3583], ["H", 0.5, 0.8333, 0.3583], ["H", 0.5, 0.3333, 0.3583], ["H", 0.6667, 0.6667, 0.3583], ["H", 0.8333, 0.0, 0.3583], ["H", 0.6667, 0.1667, 0.3583], ["H", 0.8333, 0.5, 0.3583], ["H", 0.0, 0.8333, 0.3583], ["H", 0.0, 0.3333, 0.3583], ["Si", 0.9966, 0.4955, 0.9998], ["Si", 0.1641, 0.8351, 0.0005], ["Si", 0.9966, 0.9989, 0.0004], ["Si", 0.1663, 0.3327, 0.9994], ["Si", 0.3289, 0.6628, 0.9998], ["Si", 0.3317, 0.1689, 0.9986], ["Si", 0.4972, 0.4976, 0.0002], ["Si", 0.6666, 0.8275, 0.0005], ["Si", 0.4991, 0.9965, 0.0005], ["Si", 0.6633, 0.3311, 0.0], ["Si", 0.831, 0.6638, 0.0007], ["Si", 0.8302, 0.1648, 0.0008], ["C", 0.1632, 0.6659, 0.0136], ["C", 0.3335, 0.0015, 0.0135], ["C", 0.1651, 0.1658, 0.0139], ["C", 0.3314, 0.4992, 0.0144], ["C", 0.4984, 0.829, 0.0139], ["C", 0.4975, 0.3314, 0.0141], ["C", 0.6644, 0.6629, 0.0149], ["C", 0.8304, 0.9979, 0.0144], ["C", 0.6636, 0.1644, 0.0147], ["C", 0.8319, 0.4973, 0.0142], ["C", 0.9977, 0.8325, 0.0146], ["C", 0.9988, 0.3308, 0.0142], ["Si", 0.1656, 0.6663, 0.0574], ["Si", 0.3337, 0.001, 0.0574], ["Si", 0.1666, 0.1667, 0.0574], ["Si", 0.333, 0.5, 0.0576], ["Si", 0.4997, 0.8321, 0.0575], ["Si", 0.4992, 0.3326, 0.0575], ["Si", 0.6659, 0.6659, 0.0579], ["Si", 0.8329, 0.9996, 0.0578], ["Si", 0.6659, 0.1662, 0.0578], ["Si", 0.8332, 0.4994, 0.0576], ["Si", 0.9997, 0.8331, 0.0578], ["Si", 0.9999, 0.3327, 0.0576], ["C", 0.1667, 0.5, 0.072], ["C", 0.3333, 0.8333, 0.072], ["C", 0.1667, 1.0, 0.072], ["C", 0.3333, 0.3333, 0.072], ["C", 0.5, 0.6667, 0.072], ["C", 0.5, 0.1667, 0.072], ["C", 0.6667, 0.5, 0.072], ["C", 0.8333, 0.8333, 0.072], ["C", 0.6667, 1.0, 0.072], ["C", 0.8333, 0.3333, 0.072], ["C", 0.0, 0.6667, 0.072], ["C", 0.0, 0.1667, 0.072], ["Si", 0.1667, 0.5, 0.1154], ["Si", 0.3333, 0.8333, 0.1154], ["Si", 0.1667, 1.0, 0.1154], ["Si", 0.3333, 0.3333, 0.1154], ["Si", 0.5, 0.6667, 0.1154], ["Si", 0.5, 0.1667, 0.1154], ["Si", 0.6667, 0.5, 0.1154], ["Si", 0.8333, 0.8333, 0.1154], ["Si", 0.6667, 1.0, 0.1154], ["Si", 0.8333, 0.3333, 0.1154], ["Si", 0.0, 0.6667, 0.1154], ["Si", 0.0, 0.1667, 0.1154], ["C", 0.1667, 0.6667, 0.1299], ["C", 0.3333, 0.0, 0.1299], ["C", 0.1667, 0.1667, 0.1299], ["C", 0.3333, 0.5, 0.1299], ["C", 0.5, 0.8333, 0.1299], ["C", 0.5, 0.3333, 0.1299], ["C", 0.6667, 0.6667, 0.1299], ["C", 0.8333, 0.0, 0.1299], ["C", 0.6667, 0.1667, 0.1299], ["C", 0.8333, 0.5, 0.1299], ["C", 0.0, 0.8333, 0.1299], ["C", 0.0, 0.3333, 0.1299], ["Si", 0.1667, 0.6667, 0.1731], ["Si", 0.3333, 0.0, 0.1731], ["Si", 0.1667, 0.1667, 0.1731], ["Si", 0.3333, 0.5, 0.1731], ["Si", 0.5, 0.8333, 0.1731], ["Si", 0.5, 0.3333, 0.1731], ["Si", 0.6667, 0.6667, 0.1731], ["Si", 0.8333, 0.0, 0.1731], ["Si", 0.6667, 0.1667, 0.1731], ["Si", 0.8333, 0.5, 0.1731], ["Si", 0.0, 0.8333, 0.1731], ["Si", 0.0, 0.3333, 0.1731], ["C", 1.0, 0.5, 0.1874], ["C", 0.1667, 0.8333, 0.1874], ["C", 0.0, 0.0, 0.1874], ["C", 0.1667, 0.3333, 0.1874], ["C", 0.3333, 0.6667, 0.1874], ["C", 0.3333, 0.1667, 0.1874], ["C", 0.5, 0.5, 0.1874], ["C", 0.6667, 0.8333, 0.1874], ["C", 0.5, 1.0, 0.1874], ["C", 0.6667, 0.3333, 0.1874], ["C", 0.8333, 0.6667, 0.1874], ["C", 0.8333, 0.1667, 0.1874], ["Si", 1.0, 0.5, 0.2308], ["Si", 0.1667, 0.8333, 0.2308], ["Si", 0.0, 0.0, 0.2308], ["Si", 0.1667, 0.3333, 0.2308], ["Si", 0.3333, 0.6667, 0.2308], ["Si", 0.3333, 0.1667, 0.2308], ["Si", 0.5, 0.5, 0.2308], ["Si", 0.6667, 0.8333, 0.2308], ["Si", 0.5, 1.0, 0.2308], ["Si", 0.6667, 0.3333, 0.2308], ["Si", 0.8333, 0.6667, 0.2308], ["Si", 0.8333, 0.1667, 0.2308], ["C", 0.1667, 0.6667, 0.2453], ["C", 0.3333, 0.0, 0.2453], ["C", 0.1667, 0.1667, 0.2453], ["C", 0.3333, 0.5, 0.2453], ["C", 0.5, 0.8333, 0.2453], ["C", 0.5, 0.3333, 0.2453], ["C", 0.6667, 0.6667, 0.2453], ["C", 0.8333, 0.0, 0.2453], ["C", 0.6667, 0.1667, 0.2453], ["C", 0.8333, 0.5, 0.2453], ["C", 0.0, 0.8333, 0.2453], ["C", 0.0, 0.3333, 0.2453], ["H", 0.1667, 0.6667, 0.2698], ["H", 0.3333, 0.0, 0.2698], ["H", 0.1667, 0.1667, 0.2698], ["H", 0.3333, 0.5, 0.2698], ["H", 0.5, 0.8333, 0.2698], ["H", 0.5, 0.3333, 0.2698], ["H", 0.6667, 0.6667, 0.2698], ["H", 0.8333, 0.0, 0.2698], ["H", 0.6667, 0.1667, 0.2698], ["H", 0.8333, 0.5, 0.2698], ["H", 0.0, 0.8333, 0.2698], ["H", 0.0, 0.3333, 0.2698], ["O", 0.5643, 0.1765, 0.713], ["O", 0.6095, 0.5529, 0.9089], ["O", 0.2995, 0.9786, 0.9113], ["Hf", 0.1587, 0.48, 0.6943], ["O", 0.0774, 0.6079, 0.8448], ["O", 0.1733, 0.8812, 0.8591], ["Hf", 0.6661, 0.8957, 0.8019], ["O", 0.4955, 0.2734, 0.8971], ["O", 0.3245, 0.2222, 0.7204], ["Hf", 0.3173, 0.825, 0.9334], ["O", 0.2423, 0.1743, 0.8395], ["Hf", 0.5198, 0.9514, 0.7087], ["O", 0.5419, 0.7664, 0.7127], ["O", 0.9929, 0.4771, 0.9619], ["Hf", 0.3316, 0.0971, 0.872], ["O", 0.8475, 0.3952, 0.7949], ["O", 0.131, 0.8955, 0.7261], ["O", 0.1677, 0.3336, 0.665], ["O", 0.3744, 0.8459, 0.7408], ["Hf", 0.49, 0.5459, 0.8104], ["O", 0.0706, 0.325, 0.779], ["O", 0.7079, 0.8585, 0.6651], ["O", 0.8157, 0.1608, 0.9631], ["O", 0.2132, 0.1673, 0.9011], ["O", 0.5047, 0.7127, 0.7838], ["O", 0.8379, 0.4987, 0.9046], ["Hf", 0.6649, 0.4552, 0.871], ["O", 0.9847, 0.3418, 0.9088], ["Hf", 0.2282, 0.3409, 0.8591], ["O", 0.8343, 0.852, 0.7184], ["O", 0.4886, 0.8551, 0.9093], ["O", 0.4231, 0.8319, 0.8448], ["O", 0.9795, 0.2889, 0.7102], ["O", 0.5189, 0.5008, 0.6671], ["O", 0.2806, 0.4771, 0.7293], ["O", 0.2518, 0.9247, 0.7909], ["Hf", 0.7643, 0.492, 0.7667], ["O", 0.1754, 0.3445, 0.962], ["Hf", 0.1826, 0.0447, 0.6939], ["Hf", 0.9717, 0.9089, 0.7557], ["O", 0.9957, 0.9971, 0.9629], ["O", 0.6708, 0.3344, 0.6656], ["O", 0.988, 0.4904, 0.6664], ["O", 0.3108, 0.6593, 0.9618], ["O", 0.2974, 0.4436, 0.9026], ["O", 0.1168, 0.6232, 0.7188], ["O", 0.7093, 0.1543, 0.9079], ["Mg", 0.8444, 0.2286, 0.8712], ["O", 0.8268, 0.1641, 0.6631], ["O", 0.944, 0.7028, 0.7641], ["Hf", 0.2449, 0.7963, 0.8262], ["O", 0.1812, 0.6426, 0.7894], ["O", 0.6655, 0.5631, 0.7925], ["O", 0.7164, 0.0394, 0.8441], ["Hf", 0.5955, 0.8633, 0.8686], ["O", 0.3087, 0.6418, 0.6666], ["Hf", 0.8831, 0.0558, 0.6957], ["Hf", 0.7866, 0.2831, 0.6996], ["O", 0.4479, 0.1105, 0.8339], ["O", 0.1479, 0.0888, 0.7748], ["O", 0.678, 0.826, 0.9622], ["Mg", 0.406, 0.6723, 0.7456], ["O", 0.8311, 0.6701, 0.6677], ["O", 0.6148, 0.5126, 0.7243], ["O", 0.7281, 0.0687, 0.7182], ["Hf", 0.1409, 0.0049, 0.9333], ["O", 0.8412, 0.9235, 0.7842], ["O", 0.6655, 0.3282, 0.9627], ["O", 0.4819, 0.4328, 0.8493], ["O", 0.7462, 0.8949, 0.9048], ["O", 0.1745, 0.8554, 0.9627], ["Hf", 0.1682, 0.7599, 0.7537], ["O", 0.0161, 0.0194, 0.6647], ["O", 0.8253, 0.6641, 0.9637], ["O", 0.1622, 0.6574, 0.9103], ["Hf", 0.4132, 0.3631, 0.9266], ["O", 0.1565, 0.8552, 0.667], ["Hf", 0.1578, 0.4755, 0.9307], ["Hf", 0.8148, 0.3427, 0.9329], ["O", 0.053, 0.0965, 0.7231], ["O", 0.3554, 0.3544, 0.7842], ["Hf", 0.7666, 0.7333, 0.928], ["Hf", 0.0058, 0.6837, 0.8799], ["Mg", 0.9973, 0.6645, 0.6896], ["O", 0.4911, 0.4902, 0.9631], ["O", 0.3219, 0.1763, 0.9601], ["Hf", 0.5123, 0.3288, 0.6984], ["O", 0.4901, 0.9802, 0.6655], ["O", 0.0282, 0.2998, 0.8477], ["O", 0.8286, 0.6457, 0.8591], ["O", 0.6365, 0.0481, 0.7859], ["Hf", 0.1916, 0.2835, 0.7524], ["Hf", 0.672, 0.9904, 0.9354], ["Hf", 0.3351, 0.155, 0.7982], ["O", 0.7304, 0.3199, 0.8528], ["Hf", 0.0604, 0.4434, 0.8116], ["O", 0.819, 0.4468, 0.7245], ["Hf", 0.6629, 0.6866, 0.6965], ["Hf", 0.6557, 0.206, 0.8121], ["O", 0.4994, 0.977, 0.9625], ["O", 0.2767, 0.4923, 0.8282], ["O", 0.5544, 0.2688, 0.7835], ["O", 0.9773, 0.8243, 0.9116], ["O", 0.6154, 0.7399, 0.8384], ["O", 0.3506, 0.1755, 0.6645]]}, "definitions": "The barrier for holes is the channel's valence edge less the insulator's, and that for electrons is the insulator's conduction edge less the channel's. By our own rule, the glass's valence edge passes over one filled level for every 20 anions, which in oxides usually puts it 0.2 to 0.7 eV under the highest, and with nitrogen can put it further. Its conduction edge passes over up to as many empty levels that are spread over fewer than ten atoms.", "run_times": ["r²SCAN and HSE06 on the channel's crystal (8 atoms): 8 s on 16 vCPUs (Intel Xeon).", "melt, quench and vibrations of the glass with PET-MAD, 6 runs (104 atoms): 1,799 to 2,653 s each on 4 vCPUs (AMD EPYC).", "r²SCAN relaxation of the glass in the DFT code, 6 runs (104 atoms): 200 to 712 s each on 16 vCPUs (AMD EPYC).", "levels of the glass in the DFT code, once with HSE06 and twice with dielectric-dependent PBE0, 6 runs (104 atoms): 451 to 629 s each on 16 vCPUs (AMD EPYC).", "melt and quench of the insulator on the channel with PET-MAD, 10 runs (273 atoms): 1,265 to 5,792 s each on 16 vCPUs (AMD EPYC).", "r²SCAN relaxation of the stack in the DFT code, 10 runs (369 atoms): 185 to 713 s each on 16 vCPUs (AMD EPYC, Intel Xeon)."]}